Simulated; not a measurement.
{"formula": "Cu3O4", "space_group": "P2_1/c", "property": "electric field gradients and quadrupole couplings", "method": {"name": "r²SCAN", "program": "dft", "known_error": "In our tests on 74 crystals, none a known magnet or with a U, 83 quadrupole couplings lay typically 10% from the measured ones, but small ones can be far off, and in four salts with nearly degenerate d orbitals Fe's Mössbauer splittings were mostly 1.6 to 3 times too large."}, "notes": ["The gradients are for atoms at rest. Vzz is the tensor's principal value of largest size. A coupling is the size of eQVzz/h, for the isotope's tabulated quadrupole moment Q (Stone, IAEA, INDC(NDS)-0833, 2021). A site's number counts its element's sites in the structure's order.", "The gradients are those of the magnetic state, whose order, uneven filling of the orbitals or slight distortion can give a site a gradient or an asymmetry that the structure's symmetry forbids. Where it makes a site's atoms differ, the largest is given. An NQR line leaves out the hyperfine field of that order, which would split it.", "The remaining notes are on the crystal's structure and ground state.", "Without a U, r²SCAN can turn an insulating oxide or halide with moments into a metal.", "r²SCAN can give a metal moments that are too large, or that the real one lacks, and can choose the wrong order."], "caution": "Some of these results are doubtful; see the notes after them.", "values": {"sites": {"Cu1": {"Vzz_1e21_V_per_m2": -10.4, "asymmetry": 0.02, "Vzz_axis": "at 86° to its shortest bond (to O)", "isotope": "63Cu", "quadrupole_coupling_size_MHz": 55.5, "highest_NQR_line_MHz": 27.8}, "Cu2": {"Vzz_1e21_V_per_m2": -9.18, "asymmetry": 0.01, "Vzz_axis": "at 87° to its shortest bond (to O)", "isotope": "63Cu", "quadrupole_coupling_size_MHz": 48.9, "highest_NQR_line_MHz": 24.4}, "O1": {"Vzz_1e21_V_per_m2": -10.3, "asymmetry": 0.12, "isotope": "17O", "quadrupole_coupling_size_MHz": 6.39, "highest_NQR_line_MHz": 1.91}, "O2": {"Vzz_1e21_V_per_m2": -8.21, "asymmetry": 0.18, "isotope": "17O", "quadrupole_coupling_size_MHz": 5.08, "highest_NQR_line_MHz": 1.52}}}, "structure": {"cell": {"a": 3.369, "b": 8.438, "c": 5.153, "beta": 104.47}, "sites": [["Cu", "2a", 0, 0, 0], ["Cu", "4e", 0.302, 0.1418, 0.5516], ["O", "4e", 0.0676, 0.1912, 0.8338], ["O", "4e", 0.4671, 0.0428, 0.2707]], "relaxed_in": "r²SCAN", "starting_structure": "a guess, made by putting other elements into another crystal's structure, and relaxing or resizing it with learned potentials"}, "ground_state": {"method": "r²SCAN", "program": "dft", "energy_above_hull_meV_per_atom": 0, "magnetic_order": "ferromagnetic", "kind_of_order_is_decided_in_this_method": false}, "notes_on_the_results": {"notes": ["By Löwdin's projections, Cu1's d orbitals hold 9.19 electrons, and dxy + dx²−y² − (dxz + dyz)/2 − dz² is −0.61, with z along the axis of Vzz; Cu2's d orbitals hold 9.21 electrons, and dxy + dx²−y² − (dxz + dyz)/2 − dz² is −0.61, with z along the axis of Vzz. These counts move charge from anions to cations, so they compare only between sites with like neighbours, and to about 0.03 electron. A positive imbalance makes Vzz more positive, but uneven p orbitals, which aren't counted, often outweigh it.", "At O1 and O2, a coarser mesh of k-points may change the gradient by up to a quarter, or by 0.04 × 10²¹ V/m² where it is small.", "The remaining notes are on the crystal's structure and ground state.", "The magnetic order is undecided, since the lowest states are too close to rank with confidence."]}, "run_times": {"this_property": ["r²SCAN single point with electric field gradients, 2 runs (14 atoms, spin-polarised): 80 s (650 k-points) and 1.8 min (1,330 k-points) on 16 vCPUs (AMD EPYC).", "r²SCAN single point (14 atoms, 624 k-points, spin-polarised): 77 s on 16 vCPUs (AMD EPYC).", "Together these used 70 vCPU-minutes."]}}